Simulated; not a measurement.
{"formula": "BiSbTe3", "space_group": "P2/m", "property": "point defect", "of": {"defect": "interstitial Te"}, "method": {"name": "HSE06 supercell at one k-point, with the atoms relaxed from where r²SCAN+rVV10 left them after a search in PBEsol, and corrected for its size, with r²SCAN+rVV10's changes of energy in a larger supercell of 100 atoms", "program": "VASP 6.6.1, with our DFT code for the band gap and the permittivities, and pydefect 0.10.1 for the correction", "known_error": "This sort of defect wasn't checked systematically, but donors' levels deeper than 0.1 eV were 0.3 eV from measured ones on average, and anion vacancies' 0.5 eV; those tests had no larger supercell and no relaxation in the hybrid."}, "notes": ["Each charge's spin was chosen in PBEsol, at a k-point that splits degenerate levels, so a higher one may be the true one. Only its likeliest places were calculated, so a lower one may have been missed. Only the nearest neighbours are listed, so longer bonds may be left out.", "The remaining notes are on the crystal's structure and ground state.", "The ground state's two gaps alone don't show whether spin–orbit coupling has inverted the bands.", "Without spin–orbit coupling, the gap in r²SCAN+rVV10 of a compound of Pb, Bi or Po can be far wider than the real one, as it is in PbTe and Bi₂Te₃.", "With spin–orbit coupling a gap in r²SCAN+rVV10 is usually too narrow, unless the bands are inverted, so it needn't be nearer the real one than the gap without."], "caution": "Some of these results are doubtful; see the notes after them.", "structure": {"cell": {"a": 7.521, "b": 4.338, "c": 10.715, "beta": 103.49}, "sites": [["Bi", "2m", 0.3964, 0, 0.1946], ["Sb", "2n", 0.1015, 0.5, 0.8087], ["Te", "1a", 0, 0, 0], ["Te", "1e", 0.5, 0.5, 0], ["Te", "2m", 0.207, 0, 0.6467], ["Te", "2n", 0.2762, 0.5, 0.3593]], "relaxed_in": "r²SCAN+rVV10", "starting_structure": "an ordered model of a disordered alloy, made by putting other elements into a structure from the Materials Project or the Crystallography Open Database and relaxing it with the learned potential PET-OMat"}, "values": {"host_band_gap_eV": 0.64, "stable_charges": [4, 0], "transition_levels": [{"charges": "+4/0", "above_valence_band_eV": 0.12, "below_conduction_band_eV": 0.53}]}, "ground_state": {"method": "r²SCAN+rVV10", "program": "our DFT code", "energy_above_hull_meV_per_atom": 0, "magnetic_order": "none"}, "notes_on_the_results": {"notes": ["Charges from +4 to −2 were calculated, in a supercell of 50 atoms whose images lie 11.5 Å apart. There, at one mean-value k-point, away from Γ, VASP relaxed 53 defect structures with PBEsol, and then, with r²SCAN+rVV10, the best at each charge that the defect held. A relaxation stops, often at its first step in the second functional, once it is predicted to gain under 4 meV more in the first or 8 meV in the second, and that gain is counted. One that runs out of steps may have up to 50 meV left. The size correction (after Kumagai and Oba) uses a static permittivity of 23 to 154 by axis, from our DFT code's perturbation theory with r²SCAN. That functional gives this crystal a direct gap of only 0.49 eV, so the permittivity is a rough one, from a coarse k-mesh that avoids the points of high symmetry.", "VASP then relaxed the perfect cell and seven of the defect's structures in HSE06, on the same lattice but without dispersion forces. The perfect cell's atoms moved by up to 0.06 Å, which gained 0.09 eV, and the defect's structures were given the same moves beforehand. The valence-band top is the perfect cell's highest level, moved by r²SCAN's step from its k-point to the true top. The gap of 0.64 eV is HSE06's by our DFT code on r²SCAN's structure, plus the 0.01 eV by which relaxing widened it at the cell's k-point. These values leave out spin–orbit coupling, which narrows the ground state's gap by 0.37 eV.", "With r²SCAN+rVV10, VASP also relaxed the states that are stable or nearly so in a larger supercell, of 100 atoms whose images lie 15.1 Å apart, and corrected them likewise. That changed their energies by +0.29 eV at +4, +0.19 eV at +3, +0.48 eV at +2, +0.14 eV at +1, +0.09 eV at 0 and +0.15 eV at −2. HSE06 wasn't run in that cell, and its energies at those charges are given the same changes.", "As the Fermi level rises through the gap, the defect's charge goes from +4 to 0. (+4/0) lies 0.12 eV above the valence-band top and 0.53 eV below the conduction-band bottom. It takes more than one electron at once (negative U), and there the charge +3 lies 0.20 eV higher, +2 lies 0.49 eV higher and +1 lies 0.12 eV higher. No negative state was found to be stable in the gap (though the crossing (0/−2) lies only 0.16 eV inside the conduction band).", "Counting from the valence-band top, the study from r²SCAN+rVV10's energies, in HSE06's gap of 0.63 eV on r²SCAN's structure, has (+4/0) at 0.08 eV.", "At a charge of 0, it has 3 Te at 2.75 to 3.24 Å and 1 Sb at 2.81 Å, and one Te atom has moved 1.3 Å away from it. At a charge of +4, it has 6 Te at 2.97 to 3.04 Å and 2 Bi at 3.61 Å.", "At a charge of −2 it can rearrange, but the best such structure that was found misses being stable by 0.32 eV where it comes nearest: it has 2 Bi at 2.89 to 3.23 Å, 1 Sb at 2.96 Å and 2 Te at 3.17 to 3.25 Å, and one Bi atom has moved 2.4 Å away from it.", "The defect's own relaxation in HSE06 gained 0.07 eV at +4, 0.08 eV at +3, 0.03 eV at +2, 0.03 eV at +1, 0.04 eV at 0, 0.06 eV at −1 and 0.06 eV at −2.", "The following capture's numbers are only for information, and aren't settled, since one of its two states isn't counted as stable. At a charge of +4 the defect can capture an electron from the conduction-band bottom, which frees 0.33 eV. The atoms then move, by 3.2 amu^½ Å in mass-weighted distance, and give 0.10 eV to phonons, so the emission peaks at 0.23 eV. By the forces that set off that motion, the phonons' mean energy is 9 meV, and so the Huang–Rhys factor is 10. That makes the band 0.07 eV wide at half its height in the cold, and 0.17 eV at 300 K. The two states' parabolas cross 0.14 eV up, which is the classical barrier to capture without light. Any error in HSE06's gap passes into these energies. This capture is at the level (+4/+3), 0.32 eV above the valence-band top and 0.33 eV below the conduction-band bottom. That isn't among the levels above, since the state at a charge of +3 misses being stable by 0.20 eV where it comes nearest. In that state, with one unpaired electron, it has 6 Te at 2.97 to 3.16 Å and 2 Bi at 3.58 Å.", "That near the valence-band top, and at so high a charge, (+4/0) may not lie in the gap at all, given the error of the correction for the cell's size. Not every starting structure settled in the search for a distortion that traps a hole at a charge of −2, so a lower state at a charge of −1 may have been missed."]}, "run_times": {"this_property": ["Our DFT code, r²SCAN single point, 2 runs (10 atoms): 9 s (30 k-points) and 19 s (120 k-points) on 4 vCPUs (AMD EPYC).", "Our DFT code, r²SCAN single point with band energies (10 atoms, 72 k-points, bands at 124 k-points): 15 s on 16 vCPUs (AMD EPYC).", "Our DFT code, r²SCAN single point with band energies, 3 runs (10 atoms): from 14 s (70 k-points, bands at 4 k-points) to 20 s (72 k-points, bands at 33 k-points) on 4 vCPUs (AMD EPYC), summing to 49 s.", "Our DFT code, HSE06 single point with band energies (10 atoms, 50 k-points, bands at 7 k-points): 4.8 min on 16 vCPUs (AMD EPYC).", "Our DFT code, r²SCAN DFPT permittivity and Born charges with their ground state (10 atoms, 30 k-points): 2.0 min on 16 vCPUs (AMD EPYC).", "Our DFT code, r²SCAN DFPT Γ-point phonons with their ground state (10 atoms, 30 k-points): 6.3 min on 16 vCPUs (AMD EPYC).", "pydefect, finite-size charge corrections, 60 runs: 2 to 4 s each on 4 vCPUs, summing to 2.9 min.", "Its runs, timed or not, include those on the perfect crystal, and the semilocal search for the defect's structures."]}}